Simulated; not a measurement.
{"material": "amorphous Si₇₉Ca₂₁ oxynitride with 32% N", "nominal_atomic_percent": {"Ca": 8.26, "N": 19.42, "O": 41.26, "Si": 31.06}, "how_its_cells_were_made": "The learned potential PET-MAD-S 1.6 cooled 6 melts of about 103 atoms (starting temperature 3600 to 4400 K) at 80 to 96 K/ps, with its pressure corrected to DFT's, to 45% of their starting temperature, and then to 300 K in a few ps. VASP, in r²SCAN+rVV10 without spin, then relaxed each glass's atoms and volume at 0 K. Springs kept the hot anions from pairing. So fast a quench leaves more disorder than a real glass has, and the composition may really crystallise or unmix.", "cell": "Number 2 of 6. One cell's values scatter about the glass's.", "atoms_in_the_cell": {"Ca": 9, "N": 20, "O": 43, "Si": 32}, "structure": {"method": "A learned potential's quench, last relaxed in r²SCAN+rVV10 by our DFT code.", "cubic_cell_side_angstrom": 11.08, "positions_angstrom": {"Ca": [[1.0, 5.64, 4.15], [4.47, 7.06, 9.3], [6.35, 0.96, 1.58], [4.77, 5.89, 4.46], [0.33, 8.34, 9.07], [4.41, 1.84, 9.01], [9.92, 10.52, 0.47], [8.95, 10.72, 6.08], [3.24, 2.87, 3.5]], "N": [[1.43, 4.21, 10.23], [8.66, 1.5, 7.68], [2.23, 9.59, 5.08], [2.1, 1.54, 11.01], [7.39, 9.76, 7.72], [10.13, 7.88, 1.78], [9.41, 7.55, 7.99], [6.6, 4.81, 10.47], [2.94, 10.05, 10.68], [2.4, 3.59, 7.8], [1.25, 9.75, 2.3], [9.7, 10.2, 3.26], [0.79, 7.47, 6.62], [3.93, 5.9, 0.41], [4.54, 8.18, 4.23], [1.07, 5.8, 1.52], [4.84, 5.23, 7.38], [2.33, 6.38, 8.63], [7.77, 1.01, 3.7], [10.56, 6.26, 10.6]], "O": [[6.54, 7.26, 7.77], [7.71, 10.36, 0.59], [2.26, 0.84, 8.48], [8.09, 8.18, 5.79], [1.69, 0.98, 3.81], [5.55, 8.89, 10.83], [5.22, 0.52, 10.7], [9.68, 6.03, 5.66], [6.8, 2.48, 5.87], [0.15, 8.15, 4.24], [10.5, 3.66, 0.84], [10.24, 1.48, 4.52], [2.63, 5.63, 5.97], [2.62, 3.72, 1.47], [8.9, 3.61, 9.46], [3.53, 8.45, 1.68], [0.07, 5.21, 7.82], [1.16, 1.64, 6.24], [7.62, 4.98, 7.78], [1.24, 8.2, 0.2], [7.43, 7.73, 1.14], [9.8, 1.36, 1.86], [8.3, 6.91, 3.53], [9.59, 1.5, 10.45], [4.7, 9.9, 8.69], [3.71, 10.59, 3.1], [7.95, 2.93, 0.97], [5.87, 9.62, 2.2], [5.86, 4.33, 1.65], [4.93, 10.01, 6.15], [6.93, 5.87, 5.5], [10.9, 9.95, 6.37], [0.44, 10.5, 9.94], [6.48, 2.89, 8.6], [5.86, 0.82, 7.52], [1.03, 3.44, 4.26], [3.12, 5.47, 3.16], [5.39, 2.11, 3.46], [8.45, 5.45, 1.52], [4.03, 3.55, 5.42], [3.49, 7.99, 6.81], [0.05, 2.35, 8.51], [4.17, 3.38, 10.61]], "Si": [[2.16, 10.51, 3.61], [10.8, 9.04, 2.93], [2.28, 9.2, 0.96], [4.99, 4.66, 0.2], [9.57, 2.18, 8.89], [3.84, 8.97, 5.53], [6.72, 9.16, 0.88], [7.93, 8.2, 7.49], [4.62, 10.17, 10.31], [9.38, 0.72, 3.34], [0.24, 4.9, 0.16], [10.4, 6.52, 7.11], [2.77, 5.42, 1.58], [6.37, 5.76, 7.1], [1.83, 0.24, 10.05], [1.5, 4.9, 8.67], [0.2, 7.08, 0.77], [6.63, 1.9, 4.39], [9.5, 2.45, 0.7], [7.41, 4.14, 9.12], [0.72, 8.89, 5.64], [7.33, 4.46, 0.93], [8.62, 7.03, 1.95], [7.09, 1.9, 7.41], [2.33, 6.87, 7.04], [8.29, 6.74, 5.11], [4.46, 9.11, 2.87], [3.56, 4.36, 6.69], [0.7, 1.96, 4.73], [2.49, 3.1, 11.04], [1.45, 2.1, 7.74], [5.82, 10.24, 7.51]]}}, "density": {"method": "The volume that VASP's r²SCAN+rVV10 gave after the learned potential's quench.", "known_error": "It was 4% from the measured density (root mean square) in 45 oxide glasses and dense films.", "g_per_cm3": 2.72}, "thermal_conductivity": {"method": "Calculated by the harmonic theory of Allen and Feldman, in r²SCAN+rVV10 without spin, by our plane-wave PAW DFT code. That relaxed the cell's atoms again at its volume, to 0.003 eV/Å, and found its force constants by perturbation theory, at 500 eV and Γ. They were interpolated to 4×4×4 wavevectors, with the long-ranged forces of the Born charges. A mode's diffusivity sums its couplings to the others by the heat flux, and we gave that sum's delta function a Gaussian's standard deviation of 1.4 meV, which is four spacings of the lower half of the modes. The modes have Bose–Einstein statistics, and the structure is frozen at every temperature. Anharmonicity, the long free paths of sound waves, any electrons' heat and a film's interfaces are left out.", "known_error": "It usually reads low, and it failed its check on films. For about 55 bulk oxide glasses at room temperature, it gave a median 0.8 of the measured value, and 0.65 to 1.1 for eight in ten. About a quarter of those were measured as diffusivities, which we multiplied by our own heat capacities. For 19 oxide and nitride films the median was 0.8 too, but that range was 0.5 to 1.6, and it predicted the changes between one laboratory's films no better than assuming none. In–Zn and In–Ga–Zn oxides read 0.45 to 0.75, and no oxide of Hf or Zr could be checked. Other temperatures are nearly unchecked, and the cold values can be much lower still, as Si₃N₄'s was at 100 K.", "at_300_k_w_per_m_k": 0.906, "along_x_y_and_z_at_300_k_w_per_m_k": [0.993, 0.799, 0.926], "by_temperature_w_per_m_k": {"100 K": 0.422, "150 K": 0.608, "200 K": 0.74, "250 K": 0.835, "300 K": 0.906, "400 K": 1.0, "500 K": 1.06, "600 K": 1.1}}, "dielectric_response": {"method": "Perturbation theory in r²SCAN+rVV10 by our DFT code, on a shifted 2×2×2 mesh, with the ions' part from the harmonic modes at Γ. One soft mode can dominate that part in a cell.", "known_error": "These weren't themselves checked against measurements. In 356 oxide cells both constants were a median 2% above those of a method in VASP, whose static constant erred by about 25% against measured oxides. That one was 1.6 to 1.8 times too high for five of nine films with much La or Zr, and only 0.4 to 0.6 of the four highest measured constants, those of Nb₂O₅, SrTa₂O₆, LaLuO₃ and a bismuth borate.", "electronic_dielectric_constant": 2.92, "static_dielectric_constant": 7.84, "mean_born_charges_e": {"Ca": 2.41, "N": -2.12, "O": -1.84, "Si": 3.12}}, "run_times": ["r²SCAN+rVV10 relaxation, perturbation theory with a field and Allen–Feldman sums in our DFT code (104 atoms): 420 s on 16 vCPUs (AMD EPYC)."]}